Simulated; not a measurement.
{"material": "P6₃/mmc C(0001) on Pnma Co₂Si(101)", "family": "joints between two conductors", "design": {"substrate": "Co2Si", "film": "C P6_3/mmc", "fit": 1}, "method": "One abrupt interface between two stoichiometric slabs in vacuum, at 0 K, with the film strained to the substrate. Indices are on the axes of each space group's standard setting. Each crystal was relaxed beforehand in r²SCAN+rVV10 in VASP. The learned potential PET-MAD ranked its faces and endings, and with D3 chose the arrangement, and but for magnetic metals and some other magnets set the film's thinning and inner displacements and each slab's far face, which DFT holds as they are. r²SCAN+rVV10 in our DFT code (PAW, 480 eV, dipole correction) relaxed up to 6 Å on each side of the interface, and the same atoms of each slab alone, for up to three pairs of endings. The values are those of the pair with the highest work of separation less the cost of its two cuts, which is the potential's less what the bare slabs gain in DFT.", "check_against_measurements": {"summary": "The works were compared with published values for 30 pairs. The 6 pairs of solid elements, whose values rest on estimated surface energies, were 0.27 J/m² off (root mean square), but the 24 of a metal on a carbide, nitride or boride, mostly measured as liquid drops and then raised by 28% (the median by which the solid metals' calculated surface energies exceed their liquids' measured surface tensions), were 1.3 J/m² too high on average, and their differences hardly beat predicting none (1.15 against 1.26 J/m²). The work functions of 41 faces, nearly all of elements, were 0.31 eV off, and 0.11 eV too low on average. Works between other compounds, and the distance, are unchecked. About a fifth of the library was added after this comparison: most of its magnets, ordered alloys and semimetals, every crystal of over 24 atoms, and those with Pr, Nd or a noble gas.", "properties": {"work of separation": {"bar": "missed, with an error in a change of 1.18 J/m², against a bar of 0.45 and 1.44 for predicting no change", "least_change_taken_as_resolved": "1.45 J/m²"}, "contact potential": {"bar": "missed, with an error in a change of 0.41 eV, against a bar of 0.30 and 0.82 for predicting no change", "least_change_taken_as_resolved": "0.45 eV"}}}, "warnings": ["Co₂Si is taken to have no magnetic order, and so has no spin here, whether or not r²SCAN would give it a moment.", "Nothing tests how far the two crystals would react in time, or whether this interface could be grown. Other faces, endings or oxygen contents can give very different values."], "caution": "Some of these results are doubtful; see the notes after them.", "substrate": {"formula": "Co2Si", "space_group": "Pnma", "lattice_lengths_A": [4.798, 3.659, 6.982], "face": "(101)", "cells_in_the_ending": 1, "outer_planes_before_relaxing": "Co, Co₂Si at 0.5 Å, Co at 0.9 Å, Si at 1.2 Å", "on_the_relaxed_bare_face": "each element's outermost atom lies at a depth of 0.0 Å for Co and 0.1 Å for Si", "bare_work_function_eV": 4.98}, "film": {"formula": "C", "space_group": "P6_3/mmc", "lattice_lengths_A": [2.456, 2.456, 6.64], "face": "(0001)", "cells_in_the_ending": 1, "outer_planes_before_relaxing": "C₂, C₂ at 3.3 Å", "note": "The lattice lengths are the unstrained crystal's, and the bare levels the strained film's.", "bare_work_function_eV": 4.24}, "fit": "12 cells of C(0001) on 2 of Co₂Si(101), with [1-210] along [010], in 62.0 Å² and 168 atoms; the film is strained by −0.4% and −0.7% in the plane and +0.3% along its normal", "values": {"work_of_separation_J_per_m2": 0.63, "shortest_distance_across_A": 2.02, "contact_potential_eV": -0.75}, "standard_errors": {"contact_potential_eV": 0.22}, "definitions": {"work_of_separation_J_per_m2": "The energy to part the interface into two relaxed slabs, with the film still strained.", "shortest_distance_across_A": "The shortest distance between an atom of the substrate and one of the film.", "contact_potential_eV": "The film's work function less the substrate's, on the bare faces that join.", "standard_errors": "Rough allowances for tied endings, a field in a slab, charge in r²SCAN's bands or a semimetal's gap on the k-mesh. They aren't statistical, and leave out the method's own error."}, "search": ["the learned potential PET-MAD, with D3's dispersion, relaxed 48 placings of 3 pairs of endings, and has a work of separation of 0.55 J/m² for this one", "Co₂Si ends, before relaxing and in one cell of its face, in Co, Co₂Si at 0.5 Å, Co at 0.9 Å, Si at 1.2 Å", "C ends, before relaxing and in one cell of its face, in C₂, C₂ at 3.3 Å"], "other_endings": ["in the same DFT with Co₂Si ending in Si, Co at 0.3 Å, Co₂Si at 0.7 Å, Co at 1.2 Å, which ranks 0.18 J/m² behind: contact potential −0.68 eV and work of separation 0.37 J/m², with a bare work function of 4.91 eV for Co₂Si and C–Co nearest across (its joined cell's furthest atom, of C, moved 0.41 Å)", "in the same DFT with Co₂Si ending in Co₂Si, Co at 0.5 Å, Si at 0.8 Å, Si at 1.6 Å, which ranks 0.34 J/m² behind: contact potential −0.49 eV and work of separation 0.48 J/m², with a bare work function of 4.73 eV for Co₂Si and C–Co nearest across (its joined cell's furthest atom, of C, moved 0.39 Å)"], "bonding": "shortest distance across 2.02 Å (C–Co, the film's atom first); contacts within 1.17 times their covalent radii and 0.7 Å of both atoms' shortest: C–Co 17.7 per nm² at 2.02–2.35 Å", "structure": {"cell_A": [[7.319, 0.0, 0.0], [0.0, 8.472, 0.0], [0.0, 0.0, 38.4]], "symbols": "Co Si Co Co Co Si Si Co Co Co Si Co Co Si Co Co Co Si Si Co Co Co Si Co Co Si Co Co Co Si Si Co Co Co Si Co Co Si Co Co Co Si Si Co Co Co Si Co Co Si Co Co Co Si Si Co Co Co Si Co Co Si Co Co Co Si Si Co Co Co Si Co C C C C C C C C C C C C C C C C C C C C C C C C C C C C C C C C C C C C C C C C C C C C C C C C C C C C C C C C C C C C C C C C C C C C C C C C C C C C C C C C C C C C C C C C C C C C C C C C", "substrate_atoms": 72, "positions_from_the_learned_potential_A": [[0.91, 1.48, 7.63], [2.74, 5.41, 7.83], [0.91, 6.7, 7.95], [2.75, 0.11, 8.01], [0.91, 4.08, 8.19], [2.74, 2.57, 8.36], [0.92, 0.01, 9.37], [2.74, 6.84, 9.68], [0.91, 2.36, 9.91], [2.74, 4.2, 9.97], [0.92, 5.53, 10.11], [2.74, 0.71, 10.5], [0.91, 7.47, 11.37], [2.74, 2.67, 11.68], [0.91, 3.98, 11.81], [2.74, 5.8, 11.87], [0.92, 1.37, 12.16], [2.74, 8.1, 12.5], [0.92, 5.79, 13.26], [2.74, 4.09, 13.58], [0.91, 8.08, 13.88], [2.75, 1.47, 13.89], [0.92, 2.8, 14.03], [2.74, 6.4, 14.45], [0.92, 4.73, 15.31], [2.74, 8.38, 15.57], [0.92, 1.26, 15.71], [2.73, 3.1, 15.78], [0.92, 7.03, 16.13], [2.73, 5.42, 16.55], [0.92, 3.05, 17.18], [2.72, 1.38, 17.43], [0.89, 5.29, 17.97], [2.77, 7.28, 17.99], [0.92, 0.08, 17.73], [2.84, 3.69, 18.28], [4.57, 1.48, 7.63], [6.4, 5.41, 7.83], [4.57, 6.7, 7.95], [6.41, 0.11, 8.01], [4.57, 4.08, 8.19], [6.4, 2.57, 8.36], [4.57, 0.01, 9.37], [6.4, 6.84, 9.68], [4.57, 2.36, 9.91], [6.4, 4.2, 9.97], [4.57, 5.53, 10.11], [6.4, 0.71, 10.5], [4.57, 7.47, 11.37], [6.4, 2.67, 11.68], [4.57, 3.98, 11.81], [6.4, 5.8, 11.87], [4.57, 1.37, 12.16], [6.4, 8.1, 12.5], [4.57, 5.79, 13.26], [6.41, 4.09, 13.58], [4.57, 8.08, 13.86], [6.4, 1.47, 13.89], [4.58, 2.82, 14.02], [6.41, 6.4, 14.44], [4.57, 4.74, 15.32], [6.41, 8.38, 15.57], [4.57, 1.25, 15.67], [6.42, 3.1, 15.78], [4.58, 7.06, 16.08], [6.41, 5.42, 16.53], [4.57, 3.0, 17.11], [6.43, 1.38, 17.43], [4.58, 5.42, 17.89], [6.38, 7.29, 17.98], [4.58, 0.14, 17.66], [6.31, 3.67, 18.27], [3.57, 4.71, 30.77], [2.36, 4.0, 30.76], [3.6, 4.69, 27.25], [2.38, 5.4, 27.25], [3.52, 4.69, 23.76], [2.3, 3.98, 23.77], [3.38, 4.66, 20.08], [2.17, 5.39, 20.15], [3.57, 0.47, 30.77], [2.36, 8.24, 30.76], [3.6, 0.45, 27.25], [2.38, 1.16, 27.25], [3.52, 0.45, 23.79], [2.3, 8.22, 23.78], [3.4, 0.45, 20.43], [2.18, 1.14, 20.54], [2.36, 6.83, 30.77], [1.14, 6.12, 30.76], [2.38, 6.81, 27.25], [1.16, 7.52, 27.25], [2.3, 6.81, 23.76], [1.08, 6.1, 23.76], [2.17, 6.82, 20.12], [0.96, 7.52, 20.32], [1.14, 4.71, 30.77], [7.23, 4.0, 30.76], [1.16, 4.69, 27.25], [7.26, 5.4, 27.25], [1.08, 4.69, 23.76], [7.18, 3.98, 23.77], [0.96, 4.68, 20.26], [7.07, 5.38, 20.1], [2.36, 2.59, 30.77], [1.14, 1.88, 30.76], [2.38, 2.57, 27.25], [1.16, 3.28, 27.25], [2.3, 2.57, 23.79], [1.08, 1.87, 23.8], [2.17, 2.56, 20.49], [0.96, 3.26, 20.46], [1.14, 0.47, 30.77], [7.23, 8.24, 30.76], [1.16, 0.45, 27.25], [7.26, 1.16, 27.25], [1.08, 0.45, 23.8], [7.18, 8.22, 23.79], [0.96, 0.43, 20.53], [7.06, 1.14, 20.53], [7.23, 6.83, 30.77], [6.01, 6.12, 30.76], [7.26, 6.81, 27.25], [6.04, 7.52, 27.25], [7.18, 6.81, 23.76], [5.96, 6.1, 23.75], [7.06, 6.82, 20.1], [5.84, 7.52, 20.15], [6.01, 4.71, 30.77], [4.79, 4.0, 30.76], [6.04, 4.69, 27.25], [4.82, 5.4, 27.25], [5.96, 4.69, 23.75], [4.74, 3.99, 23.76], [5.85, 4.66, 20.05], [4.62, 5.38, 19.95], [7.23, 2.59, 30.77], [6.01, 1.88, 30.76], [7.26, 2.57, 27.25], [6.04, 3.28, 27.25], [7.18, 2.57, 23.79], [5.96, 1.87, 23.8], [7.07, 2.56, 20.49], [5.84, 3.26, 20.3], [6.01, 0.47, 30.77], [4.79, 8.24, 30.76], [6.04, 0.45, 27.25], [4.82, 1.16, 27.25], [5.96, 0.45, 23.79], [4.74, 8.22, 23.78], [5.84, 0.45, 20.42], [4.62, 1.16, 20.48], [4.79, 6.83, 30.77], [3.57, 6.12, 30.76], [4.82, 6.81, 27.25], [3.6, 7.52, 27.25], [4.74, 6.81, 23.76], [3.52, 6.1, 23.75], [4.62, 6.8, 20.09], [3.4, 7.52, 20.17], [4.79, 2.59, 30.77], [3.57, 1.88, 30.76], [4.82, 2.57, 27.25], [3.6, 3.28, 27.25], [4.74, 2.57, 23.79], [3.52, 1.87, 23.8], [4.62, 2.55, 20.4], [3.39, 3.26, 20.31]], "relaxed_positions_A": [[0.91, 1.48, 7.63], [2.74, 5.41, 7.83], [0.91, 6.7, 7.95], [2.75, 0.11, 8.01], [0.91, 4.08, 8.19], [2.74, 2.57, 8.36], [0.92, 0.01, 9.37], [2.74, 6.84, 9.68], [0.91, 2.36, 9.91], [2.74, 4.2, 9.97], [0.92, 5.53, 10.11], [2.74, 0.71, 10.5], [0.91, 7.47, 11.37], [2.74, 2.67, 11.68], [0.91, 3.98, 11.81], [2.74, 5.8, 11.87], [0.92, 1.37, 12.16], [2.74, 8.1, 12.5], [0.92, 5.81, 13.26], [2.75, 4.1, 13.57], [0.92, 8.09, 13.9], [2.75, 1.47, 13.9], [0.91, 2.81, 14.02], [2.74, 6.41, 14.47], [0.92, 4.75, 15.29], [2.74, 8.4, 15.62], [0.92, 1.3, 15.71], [2.73, 3.14, 15.79], [0.92, 7.03, 16.15], [2.73, 5.42, 16.58], [0.92, 3.11, 17.19], [2.71, 1.43, 17.46], [0.89, 5.32, 18.06], [2.76, 7.3, 17.97], [0.92, 0.11, 17.76], [2.84, 3.75, 18.33], [4.57, 1.48, 7.63], [6.4, 5.41, 7.83], [4.57, 6.7, 7.95], [6.41, 0.11, 8.01], [4.57, 4.08, 8.19], [6.4, 2.57, 8.36], [4.57, 0.01, 9.37], [6.4, 6.84, 9.68], [4.57, 2.36, 9.91], [6.4, 4.2, 9.97], [4.57, 5.53, 10.11], [6.4, 0.71, 10.5], [4.57, 7.47, 11.37], [6.4, 2.67, 11.68], [4.57, 3.98, 11.81], [6.4, 5.8, 11.87], [4.57, 1.37, 12.16], [6.4, 8.1, 12.5], [4.57, 5.81, 13.26], [6.4, 4.1, 13.57], [4.57, 8.09, 13.89], [6.4, 1.47, 13.9], [4.57, 2.82, 14.03], [6.41, 6.41, 14.47], [4.57, 4.76, 15.3], [6.42, 8.39, 15.61], [4.58, 1.3, 15.71], [6.41, 3.14, 15.78], [4.58, 7.08, 16.13], [6.42, 5.42, 16.57], [4.57, 3.05, 17.15], [6.45, 1.42, 17.45], [4.59, 5.43, 17.91], [6.4, 7.31, 17.97], [4.57, 0.19, 17.72], [6.31, 3.71, 18.3], [3.48, 4.65, 30.61], [2.26, 3.94, 30.61], [3.51, 4.63, 27.09], [2.29, 5.34, 27.1], [3.48, 4.7, 23.71], [2.25, 3.99, 23.73], [3.41, 4.6, 20.1], [2.19, 5.32, 20.1], [3.48, 0.41, 30.61], [2.26, 8.18, 30.61], [3.51, 0.4, 27.09], [2.29, 1.1, 27.1], [3.48, 0.46, 23.78], [2.25, 8.23, 23.77], [3.42, 0.39, 20.55], [2.2, 1.08, 20.64], [2.26, 6.77, 30.61], [1.04, 6.06, 30.61], [2.29, 6.75, 27.09], [1.07, 7.46, 27.1], [2.25, 6.82, 23.73], [1.04, 6.11, 23.71], [2.19, 6.76, 20.12], [0.98, 7.46, 20.38], [1.04, 4.65, 30.61], [7.14, 3.94, 30.61], [1.07, 4.63, 27.09], [7.16, 5.34, 27.1], [1.04, 4.7, 23.72], [7.13, 3.99, 23.73], [0.98, 4.61, 20.23], [7.09, 5.33, 20.07], [2.26, 2.53, 30.61], [1.04, 1.82, 30.61], [2.29, 2.51, 27.09], [1.07, 3.22, 27.1], [2.25, 2.58, 23.77], [1.04, 1.87, 23.79], [2.19, 2.49, 20.55], [0.98, 3.2, 20.51], [1.04, 0.41, 30.61], [7.14, 8.18, 30.61], [1.07, 0.4, 27.09], [7.16, 1.1, 27.1], [1.03, 0.46, 23.79], [7.13, 8.23, 23.77], [0.98, 0.37, 20.63], [7.07, 1.08, 20.64], [7.14, 6.77, 30.61], [5.92, 6.06, 30.61], [7.16, 6.75, 27.09], [5.95, 7.46, 27.1], [7.13, 6.82, 23.73], [5.92, 6.11, 23.71], [7.09, 6.77, 20.11], [5.86, 7.47, 20.22], [5.92, 4.65, 30.61], [4.7, 3.94, 30.61], [5.95, 4.63, 27.09], [4.73, 5.34, 27.1], [5.91, 4.7, 23.71], [4.69, 3.99, 23.72], [5.87, 4.6, 20.06], [4.64, 5.33, 19.98], [7.14, 2.53, 30.61], [5.92, 1.82, 30.61], [7.16, 2.51, 27.09], [5.95, 3.22, 27.1], [7.13, 2.58, 23.77], [5.91, 1.88, 23.78], [7.09, 2.5, 20.54], [5.86, 3.19, 20.32], [5.92, 0.41, 30.61], [4.7, 8.18, 30.61], [5.95, 0.4, 27.09], [4.73, 1.1, 27.1], [5.91, 0.47, 23.78], [4.7, 8.22, 23.76], [5.86, 0.38, 20.55], [4.64, 1.09, 20.58], [4.7, 6.77, 30.61], [3.48, 6.06, 30.61], [4.73, 6.75, 27.09], [3.51, 7.46, 27.1], [4.69, 6.81, 23.72], [3.47, 6.11, 23.71], [4.64, 6.75, 20.11], [3.42, 7.47, 20.23], [4.7, 2.53, 30.61], [3.48, 1.82, 30.61], [4.73, 2.51, 27.09], [3.51, 3.22, 27.1], [4.69, 2.58, 23.76], [3.47, 1.87, 23.78], [4.64, 2.49, 20.48], [3.41, 3.19, 20.34]], "largest_force_eV_per_A": 0.192}, "notes_on_the_results": {"warnings": ["C has few states at its Fermi level, which its faces, strain or doping can therefore move, and it's calculated without spin–orbit coupling. On this k-mesh its slab shows a gap of 0.44 eV, within which that level is unsure, and the standard errors allow half of it.", "Co₂Si relaxed to a volume 6% under that of the measured structure from which it started."]}, "run_times": ["structure search with the learned potential PET-MAD and D3 (168 atoms): 1,016 s on 16 vCPUs (AMD EPYC).", "r²SCAN+rVV10 relaxation of a slab in our DFT code, 7 runs (72 to 168 atoms): 86 to 1,334 s each on 16 vCPUs (Intel Xeon).", "r²SCAN+rVV10 single point of a slab in our DFT code, 3 runs (168 atoms): 453 to 2,320 s each on 60 vCPUs (Intel Xeon).", "r²SCAN+rVV10 single point of a slab in our DFT code, 4 runs (72 to 96 atoms): 243 to 597 s each on 16 vCPUs (Intel Xeon)."]}